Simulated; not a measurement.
{"formula": "Rb3H2I", "space_group": "P-3m1", "property": "orbital make-up of the electronic states", "method": {"name": "r²SCAN+rVV10, with Löwdin's projections of the states", "program": "our DFT code", "known_error": "In our tests on 61 crystals, our DFT code and VASP agreed within 0.05 eV on a centre and 1 point on a share nine times in ten, but another choice of orbitals often changes a share by 10 to 60% of itself, and typically moves a centre by 0.1 eV, or by 0.3 for an early metal's d and 0.7 for a metal's p."}, "notes": ["Our DFT code projects the states on free atoms' orbitals, made orthogonal by Löwdin's method, and our own script averages over energy, so counts and shares are approximate.", "A shell's centre is the mean energy of the middle 80% of its filled states, over all its element's atoms, and its marks are the means around their 10% and 90% points. Its count includes its share of the bonds, so a formally empty shell has one too.", "Energies are from the valence-band top, and states are counted down to −12 eV, or −17 for Rb 4p and I 5p. A shell may have gaps between its marks, so its centre is a mean and needn't be a level. Weight in a distant band can pull a mark far out, and the centre too.", "The shares of the highest filled and the lowest empty state are means over any states that are degenerate with them. Those within 0.3 eV can differ, since a flatter band nearby can outweigh that state.", "These states are calculated without spin–orbit coupling, which would split I 5p and Rb 4p.", "The remaining notes are on the crystal's structure and ground state.", "The gap in r²SCAN+rVV10 is typically 20 to 30% too narrow, by our tests."], "caution": "Some of these results are doubtful; see the notes after them.", "values": {"filled_shells": {"Rb 4p": {"electrons_per_atom": 6.0, "centre_eV": -10.39, "lower_mark_eV": -10.6, "upper_mark_eV": -10.2}, "H 1s": {"electrons_per_atom": 1.6, "centre_eV": -0.24, "lower_mark_eV": -0.7, "upper_mark_eV": -0.1}, "I 5p": {"electrons_per_atom": 5.7, "centre_eV": -1.28, "lower_mark_eV": -1.8, "upper_mark_eV": -0.6}}, "shares_within_0.3_eV_of_the_valence_band_top_percent": {"H 1s": 85, "I 5p": 3, "the rest": 12}, "shares_within_0.3_eV_of_the_conduction_band_bottom_percent": {"H 1s": 2, "I 5p": 1, "the rest": 97}, "shares_of_the_highest_filled_state_percent": {"H 1s": 70, "I 5p": 14, "the rest": 16}, "shares_of_the_lowest_empty_state_percent": {"the rest": 100}}, "structure": {"cell": {"a": 4.548, "c": 11.218}, "sites": [["Rb", "1a", 0, 0, 0], ["Rb", "2d", "1/3", "2/3", 0.2858], ["H", "2d", "1/3", "2/3", 0.8575], ["I", "1b", 0, 0, 0.5]], "relaxed_in": "r²SCAN+rVV10", "starting_structure": "a calculated one from the Open Quantum Materials Database"}, "ground_state": {"method": "r²SCAN+rVV10", "program": "our DFT code", "energy_above_hull_meV_per_atom": 40, "magnetic_order": "none"}, "notes_on_the_results": {"notes": ["The highest energy at which Rb 4p holds most of the states is −10.03 eV, and the next band begins 8.05 eV above that.", "The rest of the states lies in shells that aren't named, such as most elements' outer s, or in no orbital, as between the atoms. At the conduction-band bottom it is so large that the named shells are a poor description. Most metals' empty p shells aren't projected on, so their neighbours' counts and shares take in part of that weight."]}, "run_times": {"this_property": ["Our DFT code, r²SCAN+rVV10 single point with density of states (6 atoms, 147 k-points, 980-point k-mesh for the density of states): 16 s on 16 vCPUs (Intel Xeon)."]}}